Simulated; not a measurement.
{"formula": "Pd6AgGe", "space_group": "P4/mmm", "property": "relaxed structure and formation energy", "method": {"name": "r²SCAN", "program": "dft", "known_error": "On alloys and other crystals with few anions or none in our tests, it missed measured formation enthalpies by 0.05 eV per atom and volumes by 1.5% on average. Its competing phases and elements may have used any of our builds. Put on one zero, their energies agreed within 0.13 meV per atom in nine of ten, but about one magnetic run in fifty ended in another state."}, "notes": ["A learned potential took the relaxation's first steps, and DFT finished it. No distortion of lower symmetry was looked for, except any that an order of spins or orbitals brings, so the crystal may be unstable against one.", "The hull is built from a list of measured and predicted phases of these elements, in the same method. Most of those were relaxed by a learned potential and then loosely by DFT, which in a few left the potential's cell as it was.", "In our tests the cohesive energies of 22 transition metals missed by 0.4 eV per atom on average, and a compound carries its elements' errors in proportion.", "The states at the Fermi level are averaged over about 0.1 eV.", "A label such as Pd1 counts that element's sites, in the structure's order.", "The formation energy is relative to fcc Pd (ferromagnetic in r²SCAN, unlike the real metal; the moments lower that metal by about 10 meV per Pd atom), fcc Ag and diamond Ge.", "Our list of phases has no other structure of this formula, so none was compared."], "structure": {"cell": {"a": 4.089, "c": 7.24}, "sites": [["Pd", "1a", 0, 0, 0], ["Pd", "1b", 0, 0, 0.5], ["Pd", "4i", 0, 0.5, 0.2638], ["Ag", "1c", 0.5, 0.5, 0], ["Ge", "1d", 0.5, 0.5, 0.5]], "relaxed_in": "r²SCAN", "before_relaxation": {"source": "a calculated one from the Alexandria database", "space_group": "P4/mmm", "cell": {"a": 4.049, "c": 7.602}, "sites": [["Pd", "1a", 0, 0, 0], ["Pd", "1b", 0, 0, 0.5], ["Pd", "4i", 0, 0.5, 0.2619], ["Ag", "1c", 0.5, 0.5, 0], ["Ge", "1d", 0.5, 0.5, 0.5]]}}, "values": {"formation_energy_eV_per_atom": -0.179, "energy_above_hull_meV_per_atom": 73, "cohesive_energy_eV_per_atom": 4.1, "band_gap_eV": 0.0, "states_at_fermi_level_per_eV_per_atom": 0.62, "unenhanced_sommerfeld_coefficient_mJ_per_K2_per_mol_of_atoms": 1.47, "density_g_per_cm3": 11.23, "volume_Å3_per_atom": 15.13, "magnetic_order": "none", "dimensions_of_bonding": 3, "is_polar": false, "nearest_neighbours_Å": {"Pd–Ge": 2.67, "Pd–Pd": 2.67, "Pd–Ag": 2.8}, "neighbours": {"Pd1": "8 Pd at 2.80 Å and 4 Ag at 2.89 Å [cuboctahedron]", "Pd2": "8 Pd at 2.67 Å and 4 Ge at 2.89 Å [cuboctahedron]", "Pd3": "8 Pd (2 at 2.67, 2 at 2.80 and 4 at 2.89 Å), 2 Ge at 2.67 Å and 2 Ag at 2.80 Å [cuboctahedron]", "Ag": "12 Pd (8 at 2.80 and 4 at 2.89 Å) [cuboctahedron]", "Ge": "12 Pd (8 at 2.67 and 4 at 2.89 Å) [cuboctahedron]"}, "shortest_distances_of_other_pairs_Å": {"Ag–Ge": 3.62}, "lowest_mixture_of_other_formulas": [{"formula": "Pd5Ge", "space_group": "C2/m", "share_of_atoms": 0.75, "formation_energy_eV_per_atom": -0.31, "structure_is_from": "the Materials Project"}, {"formula": "PdAg", "space_group": "R-3m", "share_of_atoms": 0.25, "formation_energy_eV_per_atom": -0.076, "structure_is_from": "the Materials Project"}], "energy_above_that_mixture_meV_per_atom": 73}, "notes_on_the_results": {"notes": ["No lower state came from starting with parallel spins."]}, "run_times": {"relaxation_and_ground_state": ["The learned potential PET-MAD, first guess at the structure, which DFT may not use (8 atoms): 13 s on 4 vCPUs (AMD EPYC).", "r²SCAN single point, 5 runs (8 atoms): from 9 s (294 k-points, light settings) to 14 s (294 k-points, spin-polarised, light settings) on 4 vCPUs (AMD EPYC), summing to 59 s.", "r²SCAN relaxation, 2 runs (8 atoms): 23 s (300 k-points, 6 steps) and 24 s (294 k-points, 7 steps) on 4 vCPUs (AMD EPYC).", "r²SCAN single point with band energies (8 atoms, 384 k-points, bands at 186 k-points): 20 s on 4 vCPUs (AMD EPYC).", "Together these used 9.3 vCPU-minutes."]}}